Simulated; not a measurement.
{"formula": "C2H4LiNaO5", "space_group": "P-1", "property": "spin–orbit splittings at the band edges", "method": {"name": "r²SCAN with spin–orbit coupling", "program": "dft", "known_error": "In our tests on 11 semiconductors with no atom heavier than tellurium, r²SCAN's split-off energies were typically 5% under the measured ones (in Carrier and Wei, arXiv:cond-mat/0403409), while its gaps are usually too narrow, and its spin splittings have had only one test against measurement (Sakano et al., arXiv:1205.3005)."}, "notes": ["The bands, and so the gap, were made self-consistent with spin–orbit coupling, with no atom moved.", "The crystal has an inversion, which with time reversal keeps every level twofold, so no band's spins are split.", "Coordinates of k are in the reciprocal axes of the conventional cell.", "The remaining notes are on the crystal's structure and ground state.", "The gap in r²SCAN+rVV10 is typically 20 to 30% too narrow, by our tests."], "structure": {"cell": {"a": 6.812, "b": 8.094, "c": 10.184, "alpha": 110.53, "beta": 96.58, "gamma": 91.93}, "sites": [["Na", "2i", 0.0967, 0.3531, 0.3503], ["Na", "2i", 0.4086, 0.6396, 0.647], ["Li", "2i", 0.2141, 0.9297, 0.8557], ["Li", "2i", 0.3229, 0.6287, 0.2029], ["H", "2i", 0.0393, 0.8888, 0.5053], ["H", "2i", 0.0696, 0.9326, 0.2618], ["H", "2i", 0.1322, 0.0341, 0.1647], ["H", "2i", 0.1321, 0.4702, 0.8761], ["H", "2i", 0.3068, 0.2939, 0.973], ["H", "2i", 0.3276, 0.0814, 0.4851], ["H", "2i", 0.4363, 0.0585, 0.7287], ["H", "2i", 0.4495, 0.0232, 0.1689], ["C", "2i", 0.0996, 0.7675, 0.4373], ["C", "2i", 0.2002, 0.6075, 0.9105], ["C", "2i", 0.2964, 0.2571, 0.0668], ["C", "2i", 0.3766, 0.2176, 0.5592], ["O", "2i", 0.041, 0.0346, 0.2326], ["O", "2i", 0.1271, 0.7601, 0.3155], ["O", "2i", 0.1336, 0.6511, 0.4898], ["O", "2i", 0.1833, 0.6793, 0.8177], ["O", "2i", 0.2667, 0.0946, 0.0456], ["O", "2i", 0.285, 0.6783, 0.034], ["O", "2i", 0.3157, 0.3792, 0.186], ["O", "2i", 0.3689, 0.3389, 0.5094], ["O", "2i", 0.4352, 0.9548, 0.7596], ["O", "2i", 0.4353, 0.237, 0.6857]], "relaxed_in": "r²SCAN+rVV10", "starting_structure": "a calculated one from the Materials Project"}, "values": {"r²SCAN_gap_without_the_coupling_eV": 5.19, "r²SCAN_gap_with_the_coupling_eV": 5.19, "valence_top_at": "near k = (0.21, −0.08, 0.12)", "conduction_bottom_at": "zone-boundary point k = (0, 0.5, 0)", "valence_spin_splitting_meV": 0, "valence_spin_splitting_coefficient_α_eV_Å": 0, "conduction_spin_splitting_meV": 0, "conduction_spin_splitting_coefficient_α_eV_Å": 0}, "ground_state": {"method": "r²SCAN+rVV10", "program": "dft", "energy_above_hull_meV_per_atom": 85, "magnetic_order": "none"}, "notes_on_the_results": {"notes": ["Without the coupling, neither edge is a threefold level that lies clear of the other bands, so no split-off energy is given."]}, "run_times": {"this_property": ["r²SCAN single point, 2 runs (52 atoms): 8 s (24 k-points) and 20 s (96 k-points) on 16 vCPUs (AMD EPYC).", "r²SCAN single point with band energies, 3 runs (52 atoms, 24 k-points): from 14 s (bands at 15 k-points) to 25 s (bands at 93 k-points) on 16 vCPUs (AMD EPYC), summing to 59 s.", "r²SCAN+SOC single point with band energies (52 atoms, 24 k-points, with a search for the band edges over many further k-points): 27 s on 16 vCPUs (AMD EPYC).", "Together these used 30 vCPU-minutes."]}}